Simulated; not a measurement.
{"formula": "CeTe", "space_group": "Pm-3m", "property": "a calculation that gave no result", "of": {"calculation": "magnetocrystalline anisotropy", "settings": {"functional": "r2SCAN", "self-consistent": false}}, "method": {"name": "magnetocrystalline anisotropy, for the crystal as relaxed in r²SCAN+rVV10", "program": "dft"}, "notes": ["The remaining notes are on the crystal's structure and ground state.", "r²SCAN leaves the 4f electron of trivalent Ce at the Fermi level, which can make an insulator a metal. A partly filled 4f shell has several states in r²SCAN, and a calculation can end in one that is up to 0.1 eV per atom above the lowest.", "r²SCAN+rVV10 can give a metal moments that are too large, or that the real one lacks, and can choose the wrong order."], "caution": "The crystal's structure or ground state is in some doubt; see the notes after the results.", "structure": {"cell": {"a": 3.893}, "sites": [["Ce", "1a", 0, 0, 0], ["Te", "1b", 0.5, 0.5, 0.5]], "relaxed_in": "r²SCAN+rVV10", "starting_structure": "a calculated one from the Open Quantum Materials Database"}, "ground_state": {"method": "r²SCAN+rVV10", "program": "dft", "energy_above_hull_meV_per_atom": 94, "magnetic_order": "ferromagnetic", "kind_of_order_is_decided_in_this_method": false}, "notes_on_the_results": {"notes": ["No orbital moments are given, since the spins' response to spin–orbit coupling could not be solved. By its cubic symmetry the crystal has no anisotropy of second order.", "The remaining notes are on the crystal's structure and ground state.", "The crystal lies 94 meV per atom above another structure of this formula, a measured one (COD 9008617) in space group Fm-3m.", "The magnetic order is undecided, since the states that were compared may fill their orbitals differently."]}, "run_times": {"this_calculation": ["r²SCAN single point with force-theorem magnetic anisotropy, stopped by an error (2 atoms, 686 k-points, spin-polarised): 14 s on 16 vCPUs (AMD EPYC)."]}}